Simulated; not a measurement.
{"formula": "Hf3Ti3In2", "space_group": "Pmmm", "property": "plasma frequency and Fermi velocity", "method": {"name": "r²SCAN", "program": "The DFT code and BoltzTraP2 26.3.1", "known_error": "In our tests on 28 metals, its plasma frequencies missed the measured ones by 13% in the median and were mostly too high, most of all in the magnets Fe and FeSn, at 1.7 and 2.6 times the measured."}, "notes": ["BoltzTraP2 interpolated the bands from 230 irreducible k-points. The sums over the Fermi surface are at 300 K, without spin–orbit coupling. The plasma frequency is Drude's, unscreened. All electrons are taken to have one mean free path λ, which isn't calculated. Correlations that make electrons heavier are left out.", "These are the figures of the magnetic order that is given, and can change much with that order."], "caution": "The crystal's structure or ground state is in some doubt; see the notes after the results.", "values": {"plasma_frequency_eV": 2.58, "rms_fermi_velocity_1e5_m_per_s": 2.74, "resistivity_times_mean_free_path_1e-16_ohm_m2": 21.5, "lowest_plasma_frequency_eV": 2.46, "highest_plasma_frequency_eV": 2.78, "resistivity_times_mean_free_path_along_best_axis_1e-16_ohm_m2": 18.6, "resistivity_times_mean_free_path_along_worst_axis_1e-16_ohm_m2": 24.0, "spin_polarisation_of_current_percent": 2}, "structure": {"cell": {"a": 4.32, "b": 4.357, "c": 8.493}, "sites": [["Hf", "1a", 0, 0, 0], ["Hf", "2r", 0, 0.5, 0.2601], ["Ti", "1c", 0, 0, 0.5], ["Ti", "1f", 0.5, 0.5, 0], ["Ti", "1h", 0.5, 0.5, 0.5], ["In", "2s", 0.5, 0, 0.2554]], "relaxed_in": "r²SCAN", "starting_structure": "a calculated one from the Alexandria database"}, "ground_state": {"method": "r²SCAN", "program": "dft", "energy_above_hull_meV_per_atom": 18, "magnetic_order": "ferrimagnetic"}, "notes_on_the_results": {"notes": ["The plasma frequency is 2.78 eV along c, 2.49 along b and 2.46 along a, with a root mean square of 2.58.", "The resistivity times λ is 18.6 × 10⁻¹⁶ Ω m² along c, 22.8 along b and 24.0 along a, with a harmonic mean of 21.5.", "The mean plasma frequency is 1.84 eV for the majority spin and 1.81 eV for the minority spin, which add in squares. In these sums the two spins have 0.33 and 0.35 states per eV and atom, with root-mean-square velocities of 2.79 and 2.69 × 10⁵ m/s. With one relaxation time, the current's spin polarisation is 2%, in favour of the majority spin.", "The remaining notes are on the crystal's structure and ground state.", "Only some starts reach its moments, and DFT often gives such a metal moments that the real one lacks, so this one's may not be real."]}, "run_times": {"this_property": ["r²SCAN single point with band energies, 3 runs (8 atoms, 512 k-points, spin-polarised): from 22 s (bands at 92 k-points) to 45 s (bands at 230 k-points) on 16 vCPUs (AMD EPYC), summing to 1.8 min.", "BoltzTraP2, band interpolation and Boltzmann transport, 2 runs (8 atoms, 12 bands): 6 s (92 irreducible k-points) and 6 s (230 irreducible k-points) on 4 vCPUs (AMD EPYC).", "Together these used 29 vCPU-minutes."]}}